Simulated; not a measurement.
{"formula": "RbLaTe4", "space_group": "P4/nbm", "property": "electric field gradients and quadrupole couplings", "method": {"name": "r²SCAN+rVV10", "program": "dft", "known_error": "In our tests on 74 crystals, 83 quadrupole couplings of various elements lay typically 10% from the measured ones, and within 25% four times in five, though small ones can be far off."}, "notes": ["The gradients are for atoms at rest. Vzz is the tensor's principal value of largest size. A coupling is the size of eQVzz/h, for the isotope's tabulated quadrupole moment Q (Stone, IAEA, INDC(NDS)-0833, 2021).", "Spin–orbit coupling is left out, which can move the gradients at and beside Te. In our tests it moved some heavy elements' by next to nothing, and Bi's in Bi₂Se₃ by over half.", "The remaining notes are on the crystal's structure and ground state.", "Without spin–orbit coupling, a narrow gap in r²SCAN+rVV10 of a compound of Sb, Te, Hg or Tl can be too wide as well as too narrow."], "structure": {"origin_choice": 2, "cell": {"a": 7.005, "c": 9.102}, "sites": [["Rb", "2a", 0.25, 0.25, 0], ["La", "2b", 0.25, 0.25, 0.5], ["Te", "8m", 0.1091, 0.8909, 0.2864]], "relaxed_in": "r²SCAN+rVV10", "starting_structure": "a calculated one from the Alexandria database"}, "values": {"sites": {"Rb": {"Vzz_1e21_V_per_m2": -1.49, "asymmetry": 0.0, "isotope": "87Rb", "quadrupole_coupling_size_MHz": 4.82, "highest_NQR_line_MHz": 2.41}, "La": {"Vzz_1e21_V_per_m2": 1.95, "asymmetry": 0.0, "Vzz_axis": "along c", "isotope": "139La", "quadrupole_coupling_size_MHz": 9.72, "highest_NQR_line_MHz": 2.08}, "Te": {"Vzz_1e21_V_per_m2": 73.7, "asymmetry": 0.14}}}, "ground_state": {"method": "r²SCAN+rVV10", "program": "dft", "energy_above_hull_meV_per_atom": 0, "magnetic_order": "none"}, "run_times": {"this_property": ["r²SCAN+rVV10 single point with electric field gradients (12 atoms, 96 k-points): 17 s on 4 vCPUs (AMD EPYC)."]}}